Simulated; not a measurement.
{"subject": "Diffusion of one Pt adatom on Rh(100)", "series": ["Adatoms on Rh(100), in which the adatom changes", "Pt adatoms on metals' fcc (100) faces, in which the substrate's metal changes"], "substrate": "The cell has Rh₈₀ and one adatom, in 10.71 × 10.71 Å at 90°, and is 23.1 Å high. It was cut from the fcc crystal (a = 3.788 Å in r²SCAN+rVV10), with close-packed rows along x, and its lowest 32 atoms are held. The clean slab was relaxed in each semilocal method, also from one random shake, which found nothing lower by over 0.02 eV. No other reconstruction was tried, whatever the real face does.", "method": {"r²SCAN+rVV10": "Plane-wave PAW in the DFT code, with a cutoff of 570 eV (the middle of a smooth one), 3 × 3 k-points centred on Γ, Gaussian smearing of 0.15 eV extrapolated to zero, and a dipole correction. Spin is collinear, with a free moment. Each site and saddle is converged to 0.03 eV/Å on DFT's own forces, and each saddle's DFT curvature along its path is negative or nearly zero, unless a doubt says otherwise. Forces had an SCF tolerance of 1e-6 eV an atom, which is looser than the default. Each energy had the default, and the program's search for lower electronic states.", "PBEsol": "Converged in the same way at its own lattice constant (-0.2%), with a cutoff of 420 eV. Its points began at r²SCAN+rVV10's, and it had no search of its own for other sites or paths.", "RPBE": "Converged in the same way at its own lattice constant (+1.7%), with a cutoff of 420 eV. Its points began at r²SCAN+rVV10's, and it had no search of its own for other sites or paths.", "search": "The learned potential PET-MAD-S v1.6.0, corrected to this case's 15 r²SCAN+rVV10 points, proposed the structures. From 5 unlike places it found 1 site and traced 1 path between sites, and 2 exchanges with one surface atom, of which DFT followed the lowest if it came within about 0.6 eV of the hops. Every energy here is DFT's, but which sites a saddle joins, and the stability of each point in other directions, rest on that corrected potential.", "left_out": "The energies have no zero-point or thermal part, and no spin–orbit coupling. The cell is neutral, and the surface has no defects but those named."}, "known_errors": ["Against 87 measured barriers on flat faces, mostly of metals, r²SCAN+rVV10's median error is 26% (0.08 eV), more often too high than too low, which misses our mark of 20%. Between cases that share an adatom or a substrate and differ by over 0.1 eV, it has the right order in 169 of 186 pairs, with a mean error of 47% of the mean difference. The measurements have errors too, and those of different laboratories sometimes differ severalfold. On the 67 that all three have, the median errors are 25% in r²SCAN+rVV10, 26% in PBEsol and 19% in RPBE.", "Against 26 measured adsorption energies of metal atoms, nearly all on metals, r²SCAN+rVV10's median error is 26% (0.53 eV; always guessing the measured median gives 15%), and it binds too strongly in 21. That misses our mark of 10%.", "A harder search from other starts, begun on another potential, was made for 24 random cases of this sort. It changed none of 31 barriers by over 0.03 eV, and 2 more had a value in only one of the searches. Rearranged structures are only met by chance, and it met one over 0.1 eV below the usual search's lowest in 1 of those cases. In one its lowest site was 1.6 eV (20%) higher.", "In 15 random cases on flat metals, two more layers with a finer k-mesh and more vacuum changed barriers by a mean of 0.01 eV (2% of their mean size) and at most 0.03 eV, and adsorption energies by a mean of 0.04 eV (1% or less of their mean size) and at most 0.14 eV. In 1 case the larger cell gave no barrier. In one more the two cells' lowest sites were unlike structures, 2.8 eV apart.", "In 11 random cases on flat metals, a wider cell changed barriers by a mean of 0.01 eV (3% of their mean size) and at most 0.07 eV, and adsorption energies by a mean of 0.04 eV (1% of their mean size) and at most 0.11 eV. In one more the two cells' lowest sites were unlike structures, 1.1 eV apart."], "meanings": "An adsorption energy is from the clean slab and the free atom, and is negative where the atom binds. A barrier for hopping is the highest saddle on the lowest route that was found from the adatom's lowest site to a copy of it, less that site's energy. A structure counts as rearranged, and not as a site, if an atom of the slab has left its place, or if the adatom lies over 2 Å below where it would touch the slab from above (by covalent radii). In an exchange the adatom takes a surface atom's place, and that atom becomes the adatom. Its barrier also counts from the lowest site.", "doubts": ["Some of these results are doubtful; see the notes after them."], "energies_eV": {"barrier for hopping, in the easiest direction": {"r²SCAN+rVV10": 1.019, "PBEsol": 1.044, "RPBE": 0.87}, "barrier for exchange with a surface atom": {"r²SCAN+rVV10": 1.112, "PBEsol": 1.276, "RPBE": 1.06}, "adsorption energy": {"r²SCAN+rVV10": -5.734, "PBEsol": -5.965, "RPBE": -4.664}}, "agreement_between_methods": ["The barrier for hopping spans 0.174 eV among these 3 methods, or 18% of their mean size.", "The adsorption energy spans 1.301 eV among these 3 methods, or 24% of their mean size.", "Of the easiest hop and exchange, the easiest hop is lower in r²SCAN+rVV10, PBEsol and RPBE.", "They agree on the sign of each energy that more than one of them gives."], "rates_per_second": {"about": "At 25, 100, 250 and 400 °C, for crossing one copy of that saddle from the site that its barrier counts from, by transition-state theory with no tunnelling or recrossing. Every method takes r²SCAN+rVV10's prefactors, which treat the adatom alone, on a held slab, as a quantum harmonic oscillator. The prefactors haven't been checked against measurements, and an error of 0.1 eV in a barrier changes a rate 49-fold at 25 °C and 5.6-fold at 400 °C.", "hopping, in the easiest direction": {"prefactor": "2.1e12, 2.1e12, 2.1e12, 2.1e12 (from vibrations of 2.6, 2.6 and 4.0 THz at the site, and 2.9 and 4.3 THz across the saddle)", "r²SCAN+rVV10": "1.2e-5, 3.6e-2, 3.2e2, 4.9e4", "PBEsol": "4.7e-6, 1.7e-2, 1.8e2, 3.2e4", "RPBE": "4.1e-3, 3.7e0, 8.7e3, 6.4e5", "fastest_over_slowest": "8.7e2, 2.2e2, 47, 20"}, "exchange with a surface atom": {"prefactor": "2.1e12, 2.1e12, 2.1e12, 2.1e12 (assumed to be that for hopping in the easiest direction, so these rates may be tenfold off or more)", "r²SCAN+rVV10": "3.3e-7, 2.0e-3, 4.0e1, 9.8e3", "PBEsol": "5.6e-10, 1.2e-5, 1.1e0, 5.8e2", "RPBE": "2.5e-6, 1.0e-2, 1.3e2, 2.4e4", "fastest_over_slowest": "4.5e3, 8.3e2, 1.2e2, 41"}}, "routes_in_r²SCAN+rVV10": {"barrier for hopping, in the easiest direction": "Routes of this height span the whole plane. On the corrected potential one of them has 1 move, of 2.7 Å, and advances by (0.0, 2.7) Å.", "barrier for exchange with a surface atom": "On the corrected potential the Rh atom that is pushed out ends 3.8 Å from where the adatom was."}, "sites_and_saddles_in_r²SCAN+rVV10": {"lowest site": {"place": "a fourfold hollow", "nearest_neighbours_A": "4 Rh at 2.58", "height_over_the_clean_slab's_outermost_atom_A": 1.73, "most_displaced_atom_of_the_slab": "Rh, by 0.05 Å", "adatom's_Bader_charge_e": -0.28, "adatom's_Hirshfeld_moment_muB": 0.0, "change_in_the_work_function_eV": -0.12, "atoms_around_the_adatom_A": "Pt 0.00 0.00 0.00; Rh -1.37 1.37 -1.70; Rh 1.37 1.37 -1.70; Rh -1.37 -1.37 -1.70; Rh 1.37 -1.37 -1.70; Rh 0.00 0.00 -3.53"}, "saddle of the hop": {"energy_over_the_lowest_site_eV": 1.019, "place": "a bridge", "nearest_neighbours_A": "2 Rh at 2.42", "height_over_the_clean_slab's_outermost_atom_A": 1.93, "most_displaced_atom_of_the_slab": "Rh, by 0.14 Å", "adatom's_Bader_charge_e": -0.28, "adatom's_Hirshfeld_moment_muB": 0.0, "change_in_the_work_function_eV": -0.12, "adatom's_rough_share_of_the_motion_along_the_path": 0.96, "atoms_around_the_adatom_A": "Pt 0.00 0.00 0.00; Rh 1.47 0.00 -1.92; Rh -1.47 0.00 -1.92; Rh -1.35 -2.68 -1.91; Rh -1.35 2.68 -1.91; Rh 1.35 -2.68 -1.91; Rh 1.35 2.68 -1.91; Rh 0.00 1.34 -3.72; Rh 0.00 -1.34 -3.72"}, "saddle of the exchange": {"energy_over_the_lowest_site_eV": 1.112, "nearest_neighbours_A": "1 Rh at 2.45, 2 Rh at 2.46, 1 Rh at 2.92", "height_over_the_clean_slab's_outermost_atom_A": 1.35, "most_displaced_atom_of_the_slab": "Rh, by 1.85 Å, with its neighbours 2 Rh at 2.40, 1 Pt at 2.45, 1 Rh at 2.86 Å", "adatom's_Bader_charge_e": -0.28, "adatom's_Hirshfeld_moment_muB": 0.13, "cell's_moment_muB": 1.92, "change_in_the_work_function_eV": 0.02, "adatom's_rough_share_of_the_motion_along_the_path": 0.52, "atoms_around_the_adatom_A": "Pt 0.00 0.00 0.00; Rh -1.73 -1.74 0.00; Rh -0.86 1.86 -1.35; Rh 1.86 -0.86 -1.35; Rh 1.84 1.84 -1.33; Rh 0.49 0.49 -3.16; Rh -3.51 -0.83 -1.34; Rh -0.83 -3.51 -1.34; Rh 0.50 -2.17 -3.15; Rh -2.17 0.50 -3.15"}, "end of the exchange": {"nearest_neighbours_A": "1 Rh at 2.56, 3 Rh at 2.66, 2 Rh at 2.72, 3 Rh at 2.75", "height_over_the_clean_slab's_outermost_atom_A": 0.11, "most_displaced_atom_of_the_slab": "Rh, by 2.58 Å, with its neighbours 1 Rh at 2.50, 2 Rh at 2.52, 1 Pt at 2.56 Å", "place": "in the place of the atom that it pushed out", "adatom's_Bader_charge_e": -0.33, "adatom's_Hirshfeld_moment_muB": 0.09, "cell's_moment_muB": 1.72, "change_in_the_work_function_eV": -0.28, "atoms_around_the_adatom_A": "Pt 0.00 0.00 0.00; Rh -1.43 -1.43 1.57; Rh 1.29 1.29 -1.93; Rh 2.66 -0.04 -0.11; Rh -0.04 2.66 -0.11; Rh 1.31 -1.40 -1.93; Rh -1.40 1.31 -1.93; Rh -0.02 -2.75 -0.06; Rh -2.75 -0.02 -0.06; Rh -1.39 -1.39 -1.92; Rh 2.64 2.64 -0.12; Rh 2.64 -2.74 -0.12; Rh -2.74 2.64 -0.12; Rh -0.05 -0.05 -3.82; Rh -2.76 -2.76 -0.07"}}, "clean_surface": {"work_function_eV": {"r²SCAN+rVV10": 5.21, "PBEsol": 5.24, "RPBE": 4.9}, "top_layer's_d_band_centre_from_the_Fermi_level_eV": {"r²SCAN+rVV10": {"Rh": -1.83}}}, "free_atom": {"moment_muB": {"r²SCAN+rVV10": 2.0, "PBEsol": 2.0, "RPBE": 2.0}, "has_fractional_occupations_in": ["PBEsol"]}, "notes_on_the_results": {"doubts": ["For the clean slab, the program warned in r²SCAN+rVV10 that it couldn't rule out a lower magnetic state.", "For the lowest site, saddle of the hop, saddle of the exchange and end of the exchange, the program warned in r²SCAN+rVV10 that it couldn't confirm the electronic state as the lowest."]}, "run_times": ["r²SCAN+rVV10 relaxation of a bulk metal in the DFT code (1 atoms): 9 s on 8 vCPUs (AMD EPYC).", "r²SCAN+rVV10 relaxation of a clean slab (80 atoms): 1,579 s on 16 vCPUs (AMD EPYC).", "search for sites and paths on the learned potential PET-MAD-S v1.6.0 (81 atoms): 85 s on 8 vCPUs (Intel Xeon).", "r²SCAN+rVV10 single points that steer the search in the DFT code, 4 runs (81 atoms): 273 to 472 s each on 16 vCPUs (AMD EPYC).", "search for sites and paths on the learned potential PET-MAD-S v1.6.0, corrected to the DFT points so far, 5 runs (81 atoms): 120 to 258 s each on 8 vCPUs (AMD EPYC).", "r²SCAN+rVV10 points that settle a minimum, and its search for lower states, in the DFT code, 2 runs (81 atoms): 4,073 to 4,250 s each on 16 vCPUs (AMD EPYC).", "r²SCAN+rVV10 points that settle a saddle, and its search for lower states, in the DFT code, 2 runs (81 atoms): 3,669 to 3,869 s each on 16 vCPUs (AMD EPYC).", "r²SCAN+rVV10 single point of a clean slab, with the search for lower states, in the DFT code (80 atoms): 2,273 s on 16 vCPUs (AMD EPYC).", "r²SCAN+rVV10 states of a free atom in the DFT code (1 atoms): 323 s on 8 vCPUs (AMD EPYC).", "r²SCAN+rVV10 single points for the adatom's vibrations in the DFT code, 2 runs (81 atoms): 287 to 304 s each on 16 vCPUs (AMD EPYC).", "PBEsol relaxation of a bulk metal in the DFT code (1 atoms): 8 s on 8 vCPUs (AMD EPYC).", "PBEsol relaxation of a clean slab, 2 runs (80 atoms): 23 to 301 s each on 16 vCPUs (AMD EPYC).", "PBEsol single point of a clean slab, with the search for lower states, in the DFT code (80 atoms): 259 s on 16 vCPUs (AMD EPYC).", "PBEsol states of a free atom in the DFT code (1 atoms): 16 s on 8 vCPUs (AMD EPYC).", "PBEsol points that settle a minimum, and its search for lower states, in the DFT code (81 atoms): 335 s on 16 vCPUs (AMD EPYC).", "PBEsol points that settle a saddle, and its search for lower states, in the DFT code, 2 runs (81 atoms): 371 to 471 s each on 16 vCPUs (AMD EPYC).", "RPBE relaxation of a bulk metal in the DFT code (1 atoms): 8 s on 8 vCPUs (AMD EPYC).", "RPBE relaxation of a clean slab, 2 runs (80 atoms): 21 to 274 s each on 16 vCPUs (AMD EPYC).", "RPBE single point of a clean slab, with the search for lower states, in the DFT code (80 atoms): 300 s on 16 vCPUs (AMD EPYC).", "RPBE states of a free atom in the DFT code (1 atoms): 24 s on 8 vCPUs (AMD EPYC).", "RPBE points that settle a minimum, and its search for lower states, in the DFT code (81 atoms): 318 s on 16 vCPUs (AMD EPYC).", "RPBE points that settle a saddle, and its search for lower states, in the DFT code, 2 runs (81 atoms): 443 to 665 s each on 16 vCPUs (AMD EPYC)."]}